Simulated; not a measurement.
{"formula": "CaMg5", "space_group": "F-43m", "property": "optical response and colour of a metal", "method": {"name": "r²SCAN", "program": "dft", "known_error": "In our tests on 21 metals, its reflectance near 633 nm missed the measured one by 4 percentage points in the median, but by 19 to 28 in copper, TiN and AuAl₂, and in an earlier test by 38 in VN."}, "notes": ["The spectrum is that of independent particles, without local fields or spin–orbit coupling. The free electrons' damping isn't calculated, but taken as 0.1 eV. The transitions between bands are smeared by 0.1 eV, and their lifetimes, which would smooth peaks and dips, are left out.", "A reflectance is a flat surface's at normal incidence, and the colour is that of its mirror reflection in daylight. They and ε are means over polarisations. The film is free-standing and has that mean ε, and the sunlight is AM1.5G. The sphere is far smaller than the wavelength, and a value for a range is a mean over photon energy.", "The lowest plasmon is taken as the first energy at which ε₁ rises through zero with an ε₂ under 2, or under 5 if that zero is sharp. The strongest peak of energy loss can lie far higher. Over 8 eV ε₁ often grazes zero, so the plasmon can be many eV wide, and another zero could have counted. Its energy hasn't been tested against measurement."], "values": {"unscreened_plasma_energy_of_free_electrons_eV": 4.88, "lowest_plasmon_eV": 10.34, "interband_onset_eV": null, "reflectance_percent": {"450 nm": 85, "550 nm": 88, "633 nm": 88, "650 nm": 87}, "permittivity_at_633_nm": {"ε1": -24, "ε2": 9.0}, "interband_ε2": {"0.5 eV": 152, "0.75 eV": 78, "1 eV": 64, "1.25 eV": 39, "1.5 eV": 22, "2 eV": 7.9, "3 eV": 2.7, "5 eV": 1.7}, "plasmonic_quality_−ε1/ε2_at_633_nm": 2.7, "colour_CIELAB": {"L*": 95, "a*": -1, "b*": 2, "C*": 2}, "sunlight_absorbed_by_an_opaque_piece_percent": 14, "daylight_through_a_10_nm_film_percent": 33, "absorption_of_a_small_sphere_in_water_um2_per_um3": {"400 to 700 nm": 10, "700 to 1350 nm": 1.8}, "mean_interband_ε2_from_800_to_2500_nm": 62}, "structure": {"cell": {"a": 8.52}, "sites": [["Ca", "4a", 0, 0, 0], ["Mg", "4c", 0.25, 0.25, 0.25], ["Mg", "16e", 0.625, 0.625, 0.625]], "relaxed_in": "r²SCAN", "starting_structure": "a calculated one from the Alexandria database"}, "ground_state": {"method": "r²SCAN", "program": "dft", "energy_above_hull_meV_per_atom": 43, "magnetic_order": "none"}, "notes_on_the_results": {"notes": ["With the transitions between bands, the lowest plasmon lies at 10.34 eV, where the mean ε₁ rises through zero and ε₂, with the free electrons' part, is 0.09.", "The mean ε₂ of the transitions between bands is already over 1 at 0.3 eV, the lowest energy that is looked at, so no onset is given. A clear window, in which it stays under 1 just above the plasmon, is looked for only where the plasmon lies under 5 eV.", "The absorption of a small sphere of it in water has no strong, clear peak between 0.5 and 5 eV, but rises to 272 μm² per μm³ by 5 eV. The sphere's plasmon needs ε₁ near −3.5 and a small ε₂."]}, "run_times": {"this_property": ["r²SCAN single point with independent-particle optics (6 atoms, 7×7×7 k-mesh, 80 bands, k·p interpolation between the k-points): 20 s on 4 vCPUs (AMD EPYC)."]}}